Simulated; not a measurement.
{"formula": "NiH2P2O6·6H2O", "space_group": "P2_1/c", "property": "Bader charges", "method": {"name": "r²SCAN+U+rVV10 (U = 2.4 eV on Ni), with Bader's analysis of the density", "program": "our DFT code", "known_error": "In our tests on over 100 crystals, our DFT code's and VASP's mean charges of an element differed by 0.01 e in the median, and by about 0.3 e at most, in perchlorates, where our DFT code's match a calculation with all the electrons."}, "notes": ["Sites are numbered by element in the order of the structure's list, and are given only where an element's atoms differ by 0.05 e or more.", "A Bader charge is not an oxidation state: in a salt it's usually smaller, and in an alloy it also counts how the atoms share the space.", "Our own script averages the atoms' charges, and gives any maximum of the density on a bond between two like atoms of a non-metal or metalloid to those atoms.", "The remaining notes are on the crystal's structure and ground state.", "In our tests on oxides of divalent Mn or Ni, the gap in r²SCAN with a U was mostly too narrow, by up to 1.8 eV.", "r²SCAN+U+rVV10 can choose the wrong magnetic order, or give one to a crystal that really has none."], "caution": "The crystal's structure or ground state is in some doubt; see the notes after the results.", "values": {"mean_charges_e": {"Ni": 1.42, "H": 0.64, "P": 3.05, "O": -1.37}, "charges_of_unlike_sites_e": {"O1": -1.26, "O2": -1.23, "O3": -1.24, "O4": -1.52, "O5": -1.47, "O6": -1.53}, "mean_basin_volumes_Å3": {"Ni": 9.0, "H": 1.7, "P": 5.6, "O": 17.2}}, "structure": {"cell": {"a": 9.088, "b": 5.817, "c": 12.331, "beta": 129.45}, "sites": [["Ni", "2a", 0, 0, 0], ["H", "4e", 0.102, 0.1619, 0.8589], ["H", "4e", 0.1226, 0.6938, 0.7344], ["H", "4e", 0.1741, 0.2231, 0.7059], ["H", "4e", 0.2034, 0.1314, 0.6022], ["H", "4e", 0.3022, 0.7352, 0.0886], ["H", "4e", 0.3513, 0.5443, 0.3922], ["H", "4e", 0.3846, 0.5645, 0.6943], ["P", "4e", 0.4564, 0.145, 0.5301], ["O", "4e", 0.0148, 0.597, 0.6645], ["O", "4e", 0.1072, 0.194, 0.6067], ["O", "4e", 0.2804, 0.6029, 0.5963], ["O", "4e", 0.3137, 0.2127, 0.8996], ["O", "4e", 0.3553, 0.7085, 0.3664], ["O", "4e", 0.3966, 0.0491, 0.6105]], "relaxed_in": "r²SCAN+U+rVV10 (U = 2.4 eV on Ni)", "starting_structure": "a measured one from the Crystallography Open Database"}, "ground_state": {"method": "r²SCAN+U+rVV10", "program": "our DFT code", "energy_above_hull_meV_per_atom": 29, "magnetic_order": "ferromagnetic", "kind_of_order_is_decided_in_this_method": false}, "notes_on_the_results": {"notes": ["The remaining notes are on the crystal's structure and ground state.", "Its volume ends 5% smaller than in the measured structure from which it began. The calculation leaves out thermal and zero-point expansion.", "The magnetic order is undecided, since the lowest states are too close to rank with confidence."]}, "run_times": {"this_property": ["Our DFT code, r²SCAN+U+rVV10 single point with Bader charges (58 atoms, 80 k-points, spin-polarised): 2.6 min on 16 vCPUs (Intel Xeon)."]}}